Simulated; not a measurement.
{"material": "amorphous SiO₂/largely crystalline HfO₂ with an oxide layer of 75% Ra and 25% Dy", "family": "dipole layers between amorphous silica and largely crystalline hafnia", "design": {"dopant": "Ra", "codopant": "Dy", "share": 25}, "added_cations_1e14_per_cm2": {"Dy": 1.81, "Ra": 5.44}, "method": "Learned potentials made this structure. NEP89 quenched the two films, and PET-MAD relaxed them, and then, with every mass set to 25 u, melted the middle of the stack at 5000 K, held it at 3200 K for 4.5 ps, cooled it to 1400 K in 9 ps and then to 100 K, and relaxed it. r²SCAN in our DFT code at 500 eV (PAW, Γ point, dipole correction) then relaxed it for up to 12 steps, towards 0.12 eV/Å. Atoms tagged 0 stayed where the potentials put them, and those tagged 2 moved as one body. The undoped stacks' and crystalline oxides' values were calculated beforehand in our DFT code, with the same PAW files. A threshold shift is the vacuum step of a blank, which is the same stack with a layer of HfO₂, less this stack's. The learned potential is poor for open 4f shells, so it melted Y in place of Dy, and only the DFT relaxation tells the two apart. There Dy is trivalent, with its 4f electrons held in the core, so their levels are left out of the gap.", "check_against_measurements": "This method missed its check: for six elements, differences between mean shifts were 0.32 V off, where 0.25 was allowed and predicting no change gives 0.44. That supports a large change's direction, and not its size. The other quantities are unchecked. Measured with Dy alone, in other stacks: about −0.25 V from a 1 nm cap, of which an unknown share reached the interface (Van Elshocht et al., Journal of Vacuum Science and Technology B 27, 209, 2009). No measured shift was compared for Ra.", "limits": "There is no silicon channel, gate metal or fixed charge, and the layer was put at the interface by hand. The potentials have no explicit long-range electrostatics. PET-MAD's energies favour large dipoles more than r²SCAN's do, so it probably exaggerates differences between layers. The slab's free faces can set its gap. The melt's height is fixed by an assumed volume for each oxide, which the added thickness mostly repeats.", "note": "This is one small glass. Its step scatters from glass to glass by 0.6 to 1.2 V, depending on the layer, so only the mean of many is a prediction. A state's shares are as our DFT code divides it among the atoms, and another division would give other shares.", "caution": "Some of these results are doubtful; see the notes after them.", "zero_of_the_shifts": "The blank only adds HfO₂ to HfO₂, which should shift nothing, yet its vacuum step lies 0.26 ± 0.05 V from that of the stack with no layer, for an unknown cause. So the zero of these shifts is unsure by about that much, and those from the blank were mostly more negative than the measured ones.", "threshold_shift_of_all_cells_V": {"mean": -1.025, "standard_error": 0.08, "cells": 124, "mean_from_the_stack_with_no_layer": -0.768}, "r2SCAN": {"vacuum_step_hafnia_less_silica_eV": 0.21, "slab_gap_eV": 3.71, "highest_filled_state_shares": {"Si": 0.0, "O": 0.93, "Hf": 0.03, "Dy": 0.0, "Ra": 0.04}, "lowest_empty_state_shares": {"Si": 0.17, "O": 0.67, "Hf": 0.06, "Dy": 0.03, "Ra": 0.08}, "threshold_shift_V": -2.185, "largest_force_left_eV_per_angstrom": 0.088, "dopants": {"Dy": {"effective_coordination_number": 5.25, "oxygen_bond_angstrom": 2.227, "share_of_its_oxygens_on_Si": 0.55, "share_of_its_oxygens_on_Hf": 0.55}, "Ra": {"effective_coordination_number": 5.9, "oxygen_bond_angstrom": 2.789, "share_of_its_oxygens_on_Si": 0.34, "share_of_its_oxygens_on_Hf": 0.72}}, "Si_O_Si_bridges": 43, "oxygens_on_one_Si": 10, "O_O_bonds": 0}, "structure_from_the_learned_potentials": {"cell_angstrom": [10.5, 10.5, 30.0], "elements": "Si Si O O O Si O Si Si O O Si O O Si O O O O O O Si O O Si Si Si Si O O O Si O O O O Si O Si O O O O O Si O O O Si O O Si O Si O O Si O O O Si O Si O O O O O Si O Si O O O O Hf O Hf O Hf O O Hf O Hf Hf O O Hf O O O Hf O Hf O Hf O O O Hf O Hf O Hf Hf O Hf O O O O O O O O O O O O Hf O O O O Hf Hf O O Hf O O O Hf Hf Hf O Hf O O Hf O O O Dy O O O Ra O Ra O Dy Ra O Ra Ra Ra O O O", "tags": "01101100010001111011011010111101100111011111110010010011101000001100010021211111222212222112121221111122111221211121212122121212122221222111221111111111111111111", "positions_angstrom": [[5.265, 9.789, 6.281], [7.51, 5.793, 9.276], [3.996, 6.47, 14.984], [4.364, 3.748, 6.686], [8.522, 5.327, 10.464], [4.312, 4.981, 14.484], [2.082, 4.79, 7.337], [4.171, 7.804, 8.295], [0.012, 1.104, 7.008], [6.737, 9.133, 11.072], [4.382, 6.175, 8.014], [0.307, 8.926, 6.017], [2.952, 1.602, 7.491], [10.468, 1.951, 13.316], [7.18, 9.969, 12.4], [6.005, 0.642, 12.44], [7.318, 2.73, 13.431], [5.263, 8.869, 7.659], [10.251, 3.661, 11.384], [5.814, 4.518, 14.828], [6.665, 4.502, 8.807], [1.978, 10.008, 11.078], [1.799, 2.926, 9.235], [0.81, 10.486, 6.12], [10.487, 8.294, 13.934], [8.231, 9.89, 6.254], [0.082, 7.709, 10.899], [5.69, 7.904, 10.794], [3.867, 5.035, 12.884], [10.346, 9.952, 13.978], [0.596, 0.721, 8.506], [6.274, 2.264, 12.351], [4.607, 2.549, 12.574], [3.448, 6.298, 5.646], [4.139, 8.991, 5.355], [7.159, 9.19, 13.788], [10.085, 0.489, 12.733], [6.614, 2.866, 10.896], [2.056, 1.378, 8.824], [4.32, 8.13, 9.893], [9.46, 8.168, 9.835], [9.676, 7.541, 15.072], [6.512, 6.82, 9.959], [3.27, 4.009, 15.282], [10.072, 4.858, 10.345], [2.17, 3.166, 12.144], [1.498, 8.148, 5.226], [10.365, 4.466, 8.813], [0.608, 3.365, 12.736], [6.758, 9.815, 5.595], [2.825, 8.132, 7.436], [5.722, 3.496, 9.692], [8.307, 6.558, 8.106], [2.994, 7.885, 5.829], [1.503, 8.489, 10.722], [2.71, 0.41, 9.941], [3.663, 3.739, 11.914], [8.932, 0.849, 6.645], [9.927, 7.933, 12.388], [9.318, 9.075, 5.328], [3.603, 5.219, 6.906], [0.397, 2.699, 6.898], [4.455, 2.186, 7.293], [5.073, 0.924, 6.456], [4.347, 4.056, 10.463], [0.482, 6.144, 10.752], [5.297, 2.321, 8.692], [10.45, 8.149, 7.435], [1.056, 3.74, 8.007], [3.041, 9.876, 12.284], [9.045, 8.014, 8.265], [8.076, 9.159, 7.687], [2.071, 5.748, 24.714], [5.431, 9.711, 21.152], [9.066, 5.748, 24.711], [6.082, 9.133, 15.698], [4.443, 9.342, 14.466], [3.958, 5.657, 20.573], [2.13, 2.529, 17.561], [7.286, 0.385, 20.719], [9.06, 2.939, 24.77], [2.065, 0.498, 24.72], [0.317, 1.79, 24.348], [0.321, 0.536, 22.765], [3.934, 0.604, 13.718], [9.073, 9.627, 23.251], [9.071, 0.499, 24.722], [0.317, 3.262, 22.962], [3.818, 7.038, 24.347], [0.617, 0.251, 11.521], [5.075, 8.493, 17.355], [5.568, 8.188, 24.774], [7.429, 5.748, 20.604], [5.564, 0.498, 24.707], [4.911, 8.628, 19.341], [7.326, 0.531, 22.764], [2.069, 4.376, 23.243], [8.844, 4.301, 20.95], [2.14, 4.704, 21.069], [2.115, 9.892, 21.083], [6.008, 1.093, 18.306], [6.818, 9.753, 19.098], [9.064, 4.373, 23.245], [7.304, 5.784, 22.765], [8.944, 3.524, 18.914], [3.807, 0.776, 20.72], [2.26, 1.933, 20.447], [5.561, 4.378, 23.247], [2.071, 2.94, 24.771], [7.598, 5.003, 18.699], [2.068, 8.19, 24.773], [10.496, 2.23, 19.446], [0.228, 9.965, 18.776], [8.655, 7.225, 20.272], [7.323, 8.508, 22.962], [7.811, 1.698, 19.208], [5.564, 5.746, 24.725], [9.142, 10.157, 21.074], [3.806, 0.529, 22.759], [0.197, 4.703, 18.582], [5.569, 9.619, 23.244], [5.561, 2.938, 24.771], [5.802, 6.868, 19.78], [3.819, 8.504, 22.954], [5.347, 2.693, 17.283], [3.813, 1.789, 24.341], [1.733, 3.579, 19.342], [3.815, 3.252, 22.946], [8.699, 2.996, 16.888], [7.318, 7.037, 24.349], [0.321, 8.508, 22.952], [0.323, 5.785, 22.76], [7.311, 3.258, 22.952], [0.468, 0.488, 20.426], [0.321, 7.042, 24.343], [2.07, 9.626, 23.245], [3.823, 5.781, 22.763], [3.578, 2.34, 16.26], [3.402, 4.716, 18.863], [5.594, 1.654, 20.327], [7.314, 1.792, 24.343], [9.073, 8.188, 24.774], [5.595, 4.658, 21.131], [1.502, 7.813, 14.02], [6.985, 2.572, 15.568], [5.088, 1.494, 15.034], [6.924, 0.315, 16.563], [8.58, 0.277, 12.169], [0.99, 5.628, 15.968], [3.346, 7.482, 19.91], [7.65, 6.311, 13.563], [0.445, 4.46, 13.852], [3.487, 7.75, 13.277], [0.119, 1.063, 16.633], [2.528, 1.14, 14.977], [0.702, 7.089, 20.497], [5.478, 5.702, 17.355], [8.71, 8.258, 18.002], [5.306, 7.315, 12.218], [7.016, 7.456, 15.897], [4.21, 0.127, 18.797]]}, "structure_after_r2SCAN": {"cell_angstrom": [10.5, 10.5, 30.0], "elements": "Si Si O O O Si O Si Si O O Si O O Si O O O O O O Si O O Si Si Si Si O O O Si O O O O Si O Si O O O O O Si O O O Si O O Si O Si O O Si O O O Si O Si O O O O O Si O Si O O O O Hf O Hf O Hf O O Hf O Hf Hf O O Hf O O O Hf O Hf O Hf O O O Hf O Hf O Hf Hf O Hf O O O O O O O O O O O O Hf O O O O Hf Hf O O Hf O O O Hf Hf Hf O Hf O O Hf O O O Dy O O O Ra O Ra O Dy Ra O Ra Ra Ra O O O", "tags": "01101100010001111011011010111101100111011111110010010011101000001100010021211111222212222112121221111122111221211121212122121212122221222111221111111111111111111", "positions_angstrom": [[5.265, 9.789, 6.281], [7.507, 5.799, 9.286], [4.032, 6.579, 14.978], [4.364, 3.748, 6.686], [8.534, 5.352, 10.462], [4.402, 5.1, 14.468], [2.082, 4.79, 7.337], [4.171, 7.804, 8.295], [0.012, 1.104, 7.008], [6.758, 9.195, 11.023], [4.382, 6.175, 8.014], [0.307, 8.926, 6.017], [2.952, 1.602, 7.491], [10.484, 2.035, 13.313], [7.205, 10.053, 12.349], [6.032, 0.71, 12.394], [7.373, 2.789, 13.421], [5.263, 8.869, 7.659], [10.336, 3.719, 11.369], [5.93, 4.714, 14.78], [6.665, 4.502, 8.807], [2.008, 10.086, 11.117], [1.808, 2.928, 9.222], [0.81, 10.486, 6.12], [10.563, 8.388, 13.915], [8.231, 9.89, 6.254], [0.106, 7.773, 10.907], [5.723, 7.946, 10.784], [3.927, 5.108, 12.873], [10.393, 10.04, 13.948], [0.596, 0.721, 8.506], [6.318, 2.318, 12.364], [4.665, 2.632, 12.621], [3.448, 6.298, 5.646], [4.139, 8.991, 5.355], [7.184, 9.312, 13.752], [10.112, 0.577, 12.716], [6.634, 2.881, 10.882], [2.056, 1.378, 8.824], [4.334, 8.144, 9.883], [9.477, 8.207, 9.822], [9.791, 7.659, 15.093], [6.514, 6.862, 9.912], [3.414, 4.095, 15.275], [10.092, 4.906, 10.345], [2.222, 3.192, 12.181], [1.498, 8.148, 5.226], [10.365, 4.466, 8.813], [0.65, 3.442, 12.755], [6.758, 9.815, 5.595], [2.825, 8.132, 7.436], [5.724, 3.498, 9.702], [8.307, 6.558, 8.106], [2.994, 7.885, 5.829], [1.521, 8.572, 10.742], [2.735, 0.416, 9.916], [3.702, 3.796, 11.95], [8.932, 0.849, 6.645], [9.947, 7.998, 12.385], [9.318, 9.075, 5.328], [3.603, 5.219, 6.906], [0.397, 2.699, 6.898], [4.455, 2.186, 7.293], [5.073, 0.924, 6.456], [4.355, 4.062, 10.464], [0.497, 6.21, 10.701], [5.297, 2.321, 8.692], [10.45, 8.149, 7.435], [1.056, 3.74, 8.007], [3.07, 10.03, 12.322], [9.045, 8.014, 8.265], [8.076, 9.159, 7.687], [2.163, 6.234, 24.754], [5.503, 10.115, 21.177], [9.159, 6.234, 24.751], [6.152, 9.488, 15.732], [4.476, 9.512, 14.513], [4.037, 6.109, 20.582], [2.164, 2.976, 17.557], [7.389, 0.761, 20.76], [9.152, 3.425, 24.81], [2.158, 0.984, 24.76], [0.41, 2.276, 24.388], [0.414, 1.022, 22.805], [3.918, 0.777, 13.82], [9.165, 10.113, 23.291], [9.164, 0.985, 24.762], [0.409, 3.748, 23.002], [3.911, 7.524, 24.387], [0.65, 0.363, 11.495], [5.098, 8.897, 17.347], [5.66, 8.674, 24.814], [7.511, 6.183, 20.629], [5.656, 0.984, 24.747], [5.004, 9.018, 19.337], [7.418, 1.017, 22.804], [2.162, 4.862, 23.283], [8.926, 4.741, 20.98], [2.233, 5.16, 21.096], [2.215, 10.348, 21.128], [6.183, 1.472, 18.346], [6.913, 10.136, 19.127], [9.156, 4.859, 23.285], [7.397, 6.27, 22.805], [9.052, 3.968, 18.94], [3.899, 1.179, 20.732], [2.388, 2.369, 20.444], [5.654, 4.864, 23.287], [2.163, 3.426, 24.811], [7.76, 5.493, 18.713], [2.161, 8.676, 24.813], [10.595, 2.652, 19.474], [0.348, 10.339, 18.862], [8.662, 7.705, 20.388], [7.415, 8.994, 23.002], [7.917, 2.115, 19.29], [5.656, 6.232, 24.765], [9.251, 10.611, 21.139], [3.899, 1.015, 22.799], [0.292, 5.126, 18.596], [5.662, 10.105, 23.284], [5.653, 3.424, 24.811], [5.859, 7.25, 19.738], [3.912, 8.99, 22.994], [5.455, 2.999, 17.244], [3.906, 2.275, 24.381], [1.828, 4.023, 19.374], [3.908, 3.738, 22.986], [8.726, 3.388, 16.92], [7.41, 7.523, 24.389], [0.414, 8.994, 22.992], [0.415, 6.271, 22.8], [7.403, 3.744, 22.992], [0.562, 0.922, 20.459], [0.414, 7.528, 24.383], [2.162, 10.112, 23.285], [3.915, 6.267, 22.803], [3.643, 2.504, 16.384], [3.494, 5.147, 18.878], [5.7, 2.035, 20.36], [7.406, 2.278, 24.383], [9.166, 8.674, 24.814], [5.673, 5.12, 21.187], [1.579, 7.918, 13.928], [7.06, 2.82, 15.569], [5.161, 1.587, 15.087], [7.115, 0.637, 16.582], [8.621, 0.342, 12.113], [1.2, 5.774, 15.969], [3.422, 7.946, 19.962], [7.731, 6.564, 13.706], [0.523, 4.558, 13.845], [3.595, 7.927, 13.335], [0.104, 1.386, 16.713], [2.564, 1.3, 15.121], [0.75, 7.612, 20.552], [5.596, 5.99, 17.342], [8.772, 8.532, 18.002], [5.366, 7.379, 12.216], [7.078, 7.831, 15.958], [4.319, 0.591, 18.759]]}, "notes_on_the_results": {"known_limit": "Where our DFT code holds a lanthanide's 4f shell in the core, it uses pslibrary's PAW files with an added f projector. That projector was set by agreement with VASP, so a repeat in VASP isn't wholly independent. "}, "run_times": ["melt and quench of 2 cells with the learned potential PET-MAD, 64 runs (161 atoms): 2,037 to 5,938 s each on 4 vCPUs (AMD EPYC, Intel Xeon).", "r²SCAN relaxation in our DFT code, 127 runs (161 atoms): 320 to 2,757 s each on 16 vCPUs (AMD EPYC, Intel Xeon).", "HSE06 single point in our DFT code, 4 runs (161 atoms): 553 to 1,303 s each on 16 vCPUs (AMD EPYC, Intel Xeon)."]}